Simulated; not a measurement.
{"formula": "Ba2YSnO6", "space_group": "Fm-3m", "property": "relaxed structure and formation energy", "method": {"name": "r²SCAN", "program": "dft", "known_error": "On oxides and halides in our tests, it missed measured formation enthalpies by 0.07 eV per atom and volumes by 1% on average. Its competing phases and elements may have used any of our builds. Put on one zero, their energies agreed within 0.13 meV per atom in nine of ten, but about one magnetic run in fifty ended in another state."}, "notes": ["A learned potential took the relaxation's first steps, and DFT finished it. No distortion of lower symmetry was looked for, except any that an order of spins or orbitals brings, so the crystal may be unstable against one.", "The values with spin–orbit coupling rest on a further run, with no atom moved and the spins started along c. All the others leave it out.", "The hull is built from a list of measured and predicted phases of these elements, in the same method. Most of those were relaxed by a learned potential and then loosely by DFT, which in a few left the potential's cell as it was.", "In our tests the cohesive energies of 22 transition metals missed by 0.4 eV per atom on average, and a compound carries its elements' errors in proportion.", "The states at the Fermi level are averaged over about 0.1 eV.", "Our list of phases has no other structure of this formula, so none was compared.", "r²SCAN can give a metal moments that are too large, or that the real one lacks, and can choose the wrong order."], "caution": "Some of these results are doubtful; see the notes after them.", "values": {"formation_energy_eV_per_atom": -2.753, "energy_above_hull_meV_per_atom": 59, "cohesive_energy_eV_per_atom": 5.6, "band_gap_eV": 0.0, "states_at_fermi_level_per_eV_per_atom": 0.52, "unenhanced_sommerfeld_coefficient_mJ_per_K2_per_mol_of_atoms": 1.22, "density_g_per_cm3": 6.16, "volume_Å3_per_atom": 15.59, "magnetic_order": "ferromagnetic", "kind_of_order_is_decided_in_this_method": true, "net_moment_μB_per_formula_unit": 1.0, "formation_energy_with_spin_orbit_eV_per_atom": -2.751, "band_gap_with_spin_orbit_eV": 0.0, "states_at_fermi_level_with_spin_orbit_per_eV_per_atom": 0.52, "dimensions_of_bonding": 3, "is_polar": false, "nearest_neighbours_Å": {"Sn–O": 2.05, "Y–O": 2.22, "Ba–O": 3.02}, "neighbours": {"Ba": "12 O at 3.02 Å [BaO₁₂ cuboctahedron]", "Y": "6 O at 2.22 Å [YO₆ octahedron]", "Sn": "6 O at 2.05 Å [SnO₆ octahedron]", "O": "1 Sn at 2.05 Å, 1 Y at 2.22 Å and 4 Ba at 3.02 Å"}, "shortest_distances_of_other_pairs_Å": {"Ba–Y": 3.7, "Ba–Sn": 3.7}, "lowest_mixture_of_other_formulas": [{"formula": "Ba3Sn2O7", "space_group": "I4/mmm", "share_of_atoms": 0.6, "formation_energy_eV_per_atom": -2.552, "structure_is_from": "the Materials Project"}, {"formula": "Y2O3", "space_group": "Ia-3", "share_of_atoms": 0.25, "formation_energy_eV_per_atom": -3.871, "structure_is_from": "the Materials Project"}, {"formula": "BaO2", "space_group": "I4/mmm", "share_of_atoms": 0.15, "formation_energy_eV_per_atom": -2.087, "structure_is_from": "the Materials Project"}], "energy_above_that_mixture_meV_per_atom": 59}, "structure": {"cell": {"a": 8.544}, "sites": [["Ba", "8c", 0.25, 0.25, 0.25], ["Y", "4a", 0, 0, 0], ["Sn", "4b", 0.5, 0.5, 0.5], ["O", "24e", 0.2596, 0, 0]], "relaxed_in": "r²SCAN", "before_relaxation": {"source": "a calculated one from the Open Quantum Materials Database", "space_group": "Fm-3m", "cell": {"a": 8.544}, "sites": [["Ba", "8c", 0.25, 0.25, 0.25], ["Y", "4a", 0, 0, 0], ["Sn", "4b", 0.5, 0.5, 0.5], ["O", "24e", 0.2589, 0, 0]]}}, "notes_on_the_results": {"notes": ["Through its 12 O, Ba shares faces with 6 Ba, 4 Y and 4 Sn, and corners with 12 Ba. Through its 6 O, Y shares faces with 8 Ba, and corners with 6 Sn. Through its 6 O, Sn shares faces with 8 Ba, and corners with 6 Y.", "The formation energy is relative to bcc Ba, hcp Y (ferromagnetic in r²SCAN, unlike the real metal; the moments lower that metal by about 40 meV per Y atom), grey Sn and O₂ molecules.", "The relaxed crystal is itself among the listed phases, one built by analogy with a form of Ba₂CeSnO₆.", "The crystal's carriers and moments are those of holes in its anions' p bands. A functional without exact exchange spreads such holes too far, and so can a hybrid on the same symmetric structure. A real crystal would probably trap them, on single anions or in bonds between two, and not be a magnetic metal."]}, "run_times": {"relaxation_and_ground_state": ["The learned potential PET-MAD, first guess at the structure, which DFT may not use (10 atoms): 13 s on 4 vCPUs (AMD EPYC).", "r²SCAN single point, 9 runs: from 7 s (10 atoms, 6×6×6 k-mesh, light settings) to 52 s (20 atoms, 108 k-points, spin-polarised, light settings) on 4 vCPUs (AMD EPYC), summing to 3.0 min.", "r²SCAN single point, 2 runs (20 atoms, 108 k-points, spin-polarised, light settings): 9 to 10 s each on 16 vCPUs (AMD EPYC).", "r²SCAN relaxation (10 atoms, 6×6×6 k-mesh, spin-polarised, 5 steps): 8 s on 16 vCPUs (AMD EPYC).", "r²SCAN single point with band energies (10 atoms, 8×8×8 k-mesh, bands at 68 k-points, spin-polarised): 9 s on 16 vCPUs (AMD EPYC).", "r²SCAN single point with band energies (10 atoms, 8×8×8 k-mesh, bands at 2 k-points, spin-polarised): 15 s on 4 vCPUs (AMD EPYC).", "r²SCAN single point with density of states (10 atoms, 5×5×5 k-mesh, 10×10×10 k-mesh for the density of states, spin-polarised): 16 s on 4 vCPUs (AMD EPYC).", "r²SCAN+SOC single point with density of states (10 atoms, 5×5×5 k-mesh, 10×10×10 k-mesh for the density of states): 31 s on 16 vCPUs (AMD EPYC).", "Together these used 33 vCPU-minutes."]}}